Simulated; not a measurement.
{"formula": "K7Fe5S10", "space_group": "C2/c", "property": "electric field gradients and quadrupole couplings", "method": {"name": "r²SCAN+rVV10", "program": "dft", "known_error": "In our tests on 74 crystals, none a known magnet or with a U, 83 quadrupole couplings lay typically 10% from the measured ones, but small ones can be far off, and in four salts with nearly degenerate d orbitals Fe's Mössbauer splittings were mostly 1.6 to 3 times too large."}, "notes": ["The gradients are for atoms at rest. Vzz is the tensor's principal value of largest size. A coupling is the size of eQVzz/h, for the isotope's tabulated quadrupole moment Q (Stone, IAEA, INDC(NDS)-0833, 2021). A site's number counts its element's sites in the structure's order.", "The remaining notes are on the crystal's structure and ground state.", "r²SCAN's large moments can open a gap in a chalcogenide or pnictide of Fe, Co or Ni that is really a metal, as FeSe is, though a real gap may also be over twice as wide.", "r²SCAN+rVV10 can choose the wrong magnetic order, or give one to a crystal that really has none."], "caution": "Some of these results are doubtful; see the notes after them.", "values": {"sites": {"K1": {"Vzz_1e21_V_per_m2": 1.19, "asymmetry": 0.94, "Vzz_axis": "along a", "isotope": "39K", "quadrupole_coupling_size_MHz": 1.74, "highest_NQR_line_MHz": 0.988}, "K2": {"Vzz_1e21_V_per_m2": -1.49, "asymmetry": 0.5, "isotope": "39K", "quadrupole_coupling_size_MHz": 2.17, "highest_NQR_line_MHz": 1.13}, "K3": {"Vzz_1e21_V_per_m2": -1.41, "asymmetry": 0.31, "isotope": "39K", "quadrupole_coupling_size_MHz": 2.06, "highest_NQR_line_MHz": 1.05}, "K4": {"Vzz_1e21_V_per_m2": 1.09, "asymmetry": 0.46, "isotope": "39K", "quadrupole_coupling_size_MHz": 1.6, "highest_NQR_line_MHz": 0.826}, "Fe1": {"Vzz_1e21_V_per_m2": 9.62, "asymmetry": 0.12}, "Fe2": {"Vzz_1e21_V_per_m2": 8.58, "asymmetry": 0.26}, "Fe3": {"Vzz_1e21_V_per_m2": 9.99, "asymmetry": 0.14}, "S1": {"Vzz_1e21_V_per_m2": -3.7, "asymmetry": 0.33, "isotope": "33S", "quadrupole_coupling_size_MHz": 6.22, "highest_NQR_line_MHz": 3.16}, "S2": {"Vzz_1e21_V_per_m2": -3.9, "asymmetry": 0.47, "isotope": "33S", "quadrupole_coupling_size_MHz": 6.55, "highest_NQR_line_MHz": 3.39}, "S3": {"Vzz_1e21_V_per_m2": -4.94, "asymmetry": 0.26, "isotope": "33S", "quadrupole_coupling_size_MHz": 8.29, "highest_NQR_line_MHz": 4.19}, "S4": {"Vzz_1e21_V_per_m2": -5.07, "asymmetry": 0.34, "isotope": "33S", "quadrupole_coupling_size_MHz": 8.51, "highest_NQR_line_MHz": 4.34}, "S5": {"Vzz_1e21_V_per_m2": -1.97, "asymmetry": 0.7, "isotope": "33S", "quadrupole_coupling_size_MHz": 3.31, "highest_NQR_line_MHz": 1.78}}}, "structure": {"cell": {"a": 27.562, "b": 11.42, "c": 7.148, "beta": 102.36}, "sites": [["K", "4e", 0, 0.1076, 0.25], ["K", "8f", 0.0765, 0.3969, 0.4346], ["K", "8f", 0.1462, 0.0241, 0.5045], ["K", "8f", 0.2204, 0.3884, 0.543], ["Fe", "4e", 0, 0.7622, 0.25], ["Fe", "8f", 0.0994, 0.2722, 0.9388], ["Fe", "8f", 0.2019, 0.2795, 0.0134], ["S", "8f", 0.031, 0.3483, 0.0116], ["S", "8f", 0.0671, 0.131, 0.7111], ["S", "8f", 0.1482, 0.4044, 0.8296], ["S", "8f", 0.1534, 0.2139, 0.2122], ["S", "8f", 0.227, 0.1346, 0.8257]], "relaxed_in": "r²SCAN+rVV10", "starting_structure": "a calculated one from the Materials Project"}, "ground_state": {"method": "r²SCAN+rVV10", "program": "dft", "energy_above_hull_meV_per_atom": 4, "magnetic_order": "antiferromagnetic"}, "notes_on_the_results": {"notes": ["The gradients are those of the magnetic state, whose order, uneven filling of the orbitals or slight distortion can give a site a gradient or an asymmetry that the structure's symmetry forbids. Where it makes a site's atoms differ, the largest is given. Vzz runs from −1.49 to +1.20 at K2, from −1.41 to −1.19 at K3, from +0.90 to +1.09 at K4, from −3.05 to +8.58 at Fe2, from +7.61 to +9.99 at Fe3, from −3.70 to −1.86 at S1, from −3.90 to −2.12 at S2, from −4.94 to −4.65 at S3, from −5.07 to −4.79 at S4 and from −1.97 to −1.81 at S5. An NQR line leaves out the hyperfine field of that order, which would split it.", "Where the asymmetry is near 1, Vzz's sign and axis say little.", "The remaining notes are on the crystal's structure and ground state.", "In its magnetic order, a distortion shifts atoms by up to 0.08 Å, which is averaged out in the structure that is given."]}, "run_times": {"this_property": ["r²SCAN+rVV10 single point with electric field gradients (44 atoms, 40 k-points, spin-polarised): 6.2 min on 16 vCPUs (AMD EPYC)."]}}